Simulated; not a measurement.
{"formula": "CdZnTe2", "space_group": "Cm", "property": "point defect", "of": {"defect": "In on Cd's site", "site": ["Cd", "2a", 0, 0, 0]}, "method": {"name": "DD-RSH-CAM supercell at one k-point, with the atoms held where r²SCAN+rVV10 left them after a search in PBEsol, and corrected for its size", "program": "VASP 6.6.1, with our DFT code for the band gap and the permittivities, and pydefect 0.10.1 for the correction", "known_error": "Seventeen donors' levels were 0.19 eV from measured ones on average, but the six deeper than 0.1 eV were 0.4 off and the worst 1.7."}, "notes": ["VASP then ran DD-RSH-CAM on four of the defect's structures and on the perfect cell, with the atoms held. Those are the states that were stable in r²SCAN or might become so, and the hybrid hasn't tested any other charge. The valence-band top is the perfect cell's highest level, moved by r²SCAN's step from its k-point to the true top, and the gap of 2.3 eV is DD-RSH-CAM's by our DFT code. These values leave out spin–orbit coupling, which narrows the ground state's gap by 0.25 eV. DD-RSH-CAM's share of exact exchange falls from 100% at short range to 13% at long range, which is the inverse of the crystal's electronic permittivity, and is half way between at 0.4 Å.", "Only the nearest neighbours are listed, so longer bonds may be left out.", "The remaining notes are on the crystal's structure and ground state.", "The gap in r²SCAN+rVV10 is typically 20 to 30% too narrow, by our tests.", "With spin–orbit coupling a gap in r²SCAN+rVV10 is usually too narrow, so it needn't be nearer the real one than the gap without."], "caution": "Some of these results are doubtful; see the notes after them.", "values": {"host_band_gap_eV": 2.26, "stable_charges": [1, -1], "further_charges_may_be_stable": true, "transition_levels": [{"charges": "+1/-1", "above_valence_band_eV": 2.0, "below_conduction_band_eV": 0.26}]}, "structure": {"cell": {"a": 14.74, "b": 4.433, "c": 7.747, "beta": 99.74}, "sites": [["Cd", "2a", 0, 0, 0], ["Cd", "2a", 0.2449, 0, 0.7371], ["Zn", "2a", 0.4938, 0, 0.4858], ["Zn", "2a", 0.7488, 0, 0.2468], ["Te", "2a", 0.1938, 0, 0.0712], ["Te", "2a", 0.4383, 0, 0.7911], ["Te", "2a", 0.6753, 0, 0.5347], ["Te", "2a", 0.9306, 0, 0.3174]], "relaxed_in": "r²SCAN+rVV10", "starting_structure": "a calculated one from the Alexandria database"}, "ground_state": {"method": "r²SCAN+rVV10", "program": "our DFT code", "energy_above_hull_meV_per_atom": 8, "magnetic_order": "none"}, "notes_on_the_results": {"notes": ["Charges from +1 to −1 were calculated, in a supercell of 48 atoms whose images lie 11.8 Å apart. There, at one mean-value k-point, away from Γ, VASP relaxed ten defect structures with PBEsol, and then, with r²SCAN+rVV10, the best at each charge that the defect held. A relaxation stops, often at its first step in the second functional, once it is predicted to gain under 4 meV more in the first or 8 meV in the second, and that gain is counted. One that runs out of steps may have up to 50 meV left. The size correction (after Kumagai and Oba) uses a static permittivity of 10.5 to 10.6 by axis. Of two sites it is on the one that is lowest at a charge of +1, by 0.00 eV in PBEsol. Its other charges were started only there, and on another site its levels may differ.", "As the Fermi level rises through the gap, the defect's charge goes from +1 to −1. (+1/−1) lies 2.00 eV above the valence-band top and 0.26 eV below the conduction-band bottom. It takes more than one electron at once, but there the charge 0 lies 0.03 eV higher, so near that a negative U isn't shown.", "Counting from the valence-band top, the study from r²SCAN+rVV10's energies, in HSE06's gap of 1.8 eV, has (+1/0) at 1.58 eV; (0/−1) unsettled at 1.75 eV. That puts (+1/0) 0.25 eV below HSE06's conduction-band bottom. That study's energy at a charge of 0 isn't plain r²SCAN's, whose self-interaction tends to spread a carrier. The trapped electron's energy is taken from its orbital, as calculated in the same structure without that carrier. Not all of that study's levels are settled.", "At a charge of +1, it has 4 Te at 2.81 to 2.83 Å, where Cd had 4 Te at 2.81 Å. At a charge of −1, it has 3 Te at 2.99 Å, 2 Zn at 3.12 to 3.21 Å and 1 Cd at 3.20 Å, where Cd had 4 Te at 2.81 Å (of which 1 Te is now 4.15 Å away), and lies 1.8 Å off the site.", "Another form of this crystal is 4 meV per atom lower, so this one may be unstable to a distortion that this supercell can't hold."]}, "run_times": {"this_property": ["Our DFT code, r²SCAN DFPT permittivity and Born charges with their ground state (8 atoms, 96 k-points, 432-point k-mesh for the density and further k-points of its own for the field's response): 2.3 min on 16 vCPUs (AMD EPYC).", "Our DFT code, RPA@r²SCAN dielectric matrix at one q-point with its ground state (8 atoms, 3 k-points, 1,041 empty bands, 150 eV screening cutoff): 33 s on 16 vCPUs (AMD EPYC).", "Our DFT code, DD-RSH-CAM single point (8 atoms, 72 k-points): 3.9 min on 16 vCPUs (AMD EPYC).", "Our DFT code, r²SCAN single point, 2 runs (8 atoms): 8 s (36 k-points) and 20 s (160 k-points) on 4 vCPUs (AMD EPYC).", "Our DFT code, r²SCAN single point with band energies, 3 runs (8 atoms): from 9 s (36 k-points, bands at 11 k-points) to 29 s (36 k-points, bands at 100 k-points) on 4 vCPUs (AMD EPYC), summing to 56 s.", "Our DFT code, HSE06 single point (8 atoms, 72 k-points): 2.2 min on 16 vCPUs (AMD EPYC).", "Our DFT code, r²SCAN DFPT Γ-point phonons, permittivity and Born charges with their ground state (8 atoms, 96 k-points, 432-point k-mesh for the density and further k-points of its own for the field's response): 3.7 min on 16 vCPUs (AMD EPYC).", "pydefect, finite-size charge corrections, 19 runs: 2 to 4 s each on 4 vCPUs, summing to 49 s.", "Its runs, timed or not, include those on the perfect crystal, and the semilocal search for the defect's structures."]}}